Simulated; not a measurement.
{"formula": "Ba3Ga8", "space_group": "Immm", "property": "magnetic moments under pressure", "method": {"name": "r²SCAN, from cells of slightly less and more volume with the shape and atoms relaxed, at 0 K", "program": "dft", "known_error": "In our tests of r²SCAN on three strongly magnetic metals, the net moment's fall with pressure was within 12% of the measured one in two of them, but three times too small in YFe₂, and in 29 crystals whose d ln m/d ln V was 1 or more, another meta-GGA found no magnetic order in half, and typically differed by a factor of two in the rest."}, "caution": "The crystal's structure or ground state is in some doubt; see the notes after the results.", "structure": {"cell": {"a": 4.44, "b": 4.908, "c": 26.079}, "sites": [["Ba", "2a", 0, 0, 0], ["Ba", "4j", 0.5, 0, 0.1506], ["Ga", "4i", 0, 0, 0.2489], ["Ga", "4i", 0, 0, 0.4501], ["Ga", "4j", 0.5, 0, 0.303], ["Ga", "4j", 0.5, 0, 0.4031]], "relaxed_in": "r²SCAN", "starting_structure": "a calculated one, made by putting other elements into a structure from the Materials Project or the Crystallography Open Database and relaxing it with the learned potential PET-OMat"}, "values": {"log_moment_slope_with_log_volume": -1.77, "hydrostatic_bulk_modulus_GPa": 43.7}, "ground_state": {"method": "r²SCAN", "program": "dft", "energy_above_hull_meV_per_atom": 15, "magnetic_order": "antiferromagnetic"}, "notes_on_the_results": {"notes": ["With 2% less and more volume (steps of 0.02 in ln V), and the shape and atoms relaxed, in the same magnetic order, the pressure changes by +0.91 and −0.83 GPa, which is a bulk modulus of 43.7 GPa. Each 1% of volume changes a by 0.27%, b by 0.48% and c by 0.25%.", "The integral of the spin density's size, which is 0.12 μB per atom, changes by +3.62% when squeezed and by −3.46% when stretched, so d ln m/d ln V is −1.77.", "The remaining notes are on the crystal's structure and ground state.", "Only some starts reach its moments, and DFT often gives such a metal moments that the real one lacks, so this one's may not be real."]}, "run_times": {"this_property": ["r²SCAN relaxation in a fixed cell, 6 runs (11 atoms, 400 k-points, spin-polarised): from 41 s (2 steps) to 1.7 min (3 steps) on 16 vCPUs, summing to 6.8 min."]}}